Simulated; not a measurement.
{"formula": "Y4Ag2InGa", "space_group": "R-3m", "property": "relaxed structure and formation energy", "method": {"name": "r²SCAN", "program": "dft", "known_error": "On alloys and other crystals with few anions or none in our tests, it missed measured formation enthalpies by 0.05 eV per atom and volumes by 1.5% on average. Its competing phases and elements may have used any of our builds. Put on one zero, their energies agreed within 0.13 meV per atom in nine of ten, but about one magnetic run in fifty ended in another state."}, "notes": ["A learned potential took the relaxation's first steps, and DFT finished it. No distortion of lower symmetry was looked for, except any that an order of spins or orbitals brings, so the crystal may be unstable against one.", "The hull is built from a list of measured and predicted phases of these elements, in the same method. Most of those were relaxed by a learned potential and then loosely by DFT, which in a few left the potential's cell as it was.", "In our tests the cohesive energies of 22 transition metals missed by 0.4 eV per atom on average, and a compound carries its elements' errors in proportion.", "The states at the Fermi level are averaged over about 0.1 eV.", "A label such as Y1 counts that element's sites, in the structure's order.", "The formation energy is relative to hcp Y (ferromagnetic in r²SCAN, unlike the real metal; the moments lower that metal by about 40 meV per Y atom), fcc Ag, tetragonal In and α-Ga.", "Our list of phases has no other structure of this formula, so none was compared."], "values": {"formation_energy_eV_per_atom": -0.51, "energy_above_hull_meV_per_atom": 10, "cohesive_energy_eV_per_atom": 3.94, "band_gap_eV": 0.0, "states_at_fermi_level_per_eV_per_atom": 0.59, "unenhanced_sommerfeld_coefficient_mJ_per_K2_per_mol_of_atoms": 1.38, "density_g_per_cm3": 6.43, "volume_Å3_per_atom": 24.39, "magnetic_order": "none", "dimensions_of_bonding": 3, "is_polar": false, "nearest_neighbours_Å": {"Y–Ga": 3.05, "Y–Ag": 3.1, "Y–In": 3.2}, "neighbours": {"Y1": "3 Ga at 3.14 Å, 4 Ag (1 at 3.16 and 3 at 3.24 Å), 1 In at 3.25 Å and 6 Y (3 at 3.54 and 3 at 3.65 Å)", "Y2": "1 Ga at 3.05 Å, 4 Ag (3 at 3.10 and 1 at 3.15 Å), 3 In at 3.20 Å and 3 Y at 3.65 Å", "Ag": "8 Y at 3.10 to 3.24 Å and 3 In at 3.59 Å", "In": "8 Y (6 at 3.20 and 2 at 3.25 Å) and 6 Ag at 3.59 Å", "Ga": "8 Y (2 at 3.05 and 6 at 3.14 Å) [cube]"}, "shortest_distances_of_other_pairs_Å": {"Ag–Ga": 3.72}, "lowest_mixture_of_other_formulas": [{"formula": "Y2AgIn", "space_group": "Fm-3m", "share_of_atoms": 0.5, "formation_energy_eV_per_atom": -0.495, "structure_is_by_analogy": true}, {"formula": "YAg", "space_group": "Pm-3m", "share_of_atoms": 0.25, "formation_energy_eV_per_atom": -0.323, "structure_is_from": "the Materials Project"}, {"formula": "YGa", "space_group": "Cmcm", "share_of_atoms": 0.25, "formation_energy_eV_per_atom": -0.764, "structure_is_from": "the Materials Project"}], "energy_above_that_mixture_meV_per_atom": 10}, "structure": {"cell": {"a": 5.175, "c": 25.243}, "sites": [["Y", "6c", 0, 0, 0.1289], ["Y", "6c", 0, 0, 0.379], ["Ag", "6c", 0, 0, 0.2542], ["In", "3a", 0, 0, 0], ["Ga", "3b", 0, 0, 0.5]], "relaxed_in": "r²SCAN", "before_relaxation": {"source": "a calculated one from the Alexandria database", "space_group": "R-3m", "cell": {"a": 5.196, "c": 25.367}, "sites": [["Y", "6c", 0, 0, 0.1286], ["Y", "6c", 0, 0, 0.3789], ["Ag", "6c", 0, 0, 0.2536], ["In", "3a", 0, 0, 0], ["Ga", "3b", 0, 0, 0.5]]}}, "notes_on_the_results": {"notes": ["No lower state came from starting with parallel or opposed spins."]}, "run_times": {"relaxation_and_ground_state": ["The learned potential PET-MAD, first guess at the structure, which DFT may not use (8 atoms): 10 s on 4 vCPUs (AMD EPYC).", "r²SCAN single point, 9 runs (8 atoms): from 7 s (196 k-points, light settings) to 27 s (196 k-points, spin-polarised, light settings) on 4 vCPUs (Intel Xeon), summing to 2.4 min.", "r²SCAN single point, 2 runs (16 atoms, 98 k-points, spin-polarised, light settings): 13 to 16 s each on 16 vCPUs (Intel Xeon).", "r²SCAN relaxation (8 atoms, 196 k-points, 4 steps): 15 s on 4 vCPUs (Intel Xeon).", "r²SCAN single point with band energies (8 atoms, 256 k-points, bands at 150 k-points): 5 s on 16 vCPUs (AMD EPYC).", "Together these used 20 vCPU-minutes."]}}